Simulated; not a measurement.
{"formula": "Ag2GaBO4", "space_group": "I-4", "property": "point defect", "of": {"defect": "Be on B's site"}, "method": {"name": "r²SCAN supercell at one k-point, searched from several starting structures in PBEsol, corrected for its size, and set against HSE06's band edges", "program": "VASP 6.6.1, with our DFT code for the band edges and the permittivity, and pydefect 0.10.1 for the correction", "known_error": "Twenty-four acceptors' levels were 0.26 eV from measured ones on average, and mostly too deep, and localised holes were up to 0.8 eV too deep; formation energies were 0.5 eV off for Schottky and Frenkel pairs, nearly all in halides, and a like calculation of neutral oxygen vacancies was 0.8 eV off."}, "notes": ["Charges from +1 to −1 were calculated, in a supercell of 64 atoms whose images lie 9.8 Å apart. There, at one mean-value k-point, away from Γ, VASP relaxed nine defect structures with PBEsol, and then, with r²SCAN, the best at each charge that the defect held. A relaxation stops, often at its first step in the second functional, once it is predicted to gain under 4 meV more in the first or 8 meV in the second, and that gain is counted. One that runs out of steps may have up to 50 meV left. The size correction (after Kumagai and Oba) uses a static permittivity of 10.7 to 11.7 by axis.", "Only the nearest neighbours are listed, so longer bonds may be left out.", "The remaining notes are on the crystal's structure and ground state.", "r²SCAN puts Cu's and Ag's filled d levels too high, so such a compound's gap is typically 0.8 to 1.5 eV too narrow, and can close."], "caution": "Some of these results are doubtful; see the notes after them.", "values": {"host_band_gap_eV": 2.07, "stable_charges": [0, -1], "further_charges_may_be_stable": true, "transition_levels": [{"charges": "0/-1", "above_valence_band_eV": 1.21, "below_conduction_band_eV": 0.87, "kind": "hole localised at the defect"}], "formation_energy_with_fermi_level_at_valence_band_top_eV": {"0": 0.7, "-1": 1.9}, "formation_energy_with_fermi_level_in_mid_gap_eV": 0.7, "growth_for_these_energies": {"chemical_potentials_from_elements_at_0_K_eV": {"Be": -5.61, "B": -5.99}, "in_equilibrium_with": ["the phases into which the crystal would decompose, in its place", "solid Ag₃B₅O₉ from the Materials Project", "solid Ag₃O from the Materials Project", "solid BeO from the Materials Project", "solid AgBO₂ from the Materials Project"]}, "unpaired_electrons": {"0": 1, "-1": 0}, "capture_of_a_carrier": {"charge_before": 0, "captures": "electron", "zero_phonon_line_eV": 0.87, "relaxation_energy_eV": 0.78, "mean_phonon_energy_meV": 54, "huang_rhys_factor": null, "classical_barrier_to_nonradiative_capture_eV": 0.0, "emission_peak_if_radiative_eV": null, "emission_width_at_300_K_eV": null}}, "structure": {"cell": {"a": 4.894, "c": 7.507}, "sites": [["Ag", "2a", 0, 0, 0], ["Ag", "2c", 0, 0.5, 0.25], ["Ga", "2b", 0, 0, 0.5], ["B", "2d", 0, 0.5, 0.75], ["O", "8g", 0.1277, 0.2842, 0.6385]], "relaxed_in": "r²SCAN", "starting_structure": "a calculated one from the Alexandria database"}, "ground_state": {"method": "r²SCAN", "program": "our DFT code", "energy_above_hull_meV_per_atom": 77, "magnetic_order": "none"}, "notes_on_the_results": {"notes": ["Aligned by the mean electrostatic potential, HSE06's valence-band top lies 0.89 eV below r²SCAN's, and its conduction-band bottom 0.32 eV above r²SCAN's, whose gap is 0.87 eV with the supercell's settings. Unless it is said below, a deep level stays put while those edges move, so its depth changes by that edge's shift.", "At the level (0/−1) the hole is localised on a single Ag (one with 4 O neighbours). Its energy is taken from the orbital that it empties, in the distorted cell with that orbital filled, since r²SCAN would spread it out, and moves with the valence-band top from r²SCAN to HSE06. It isn't known whether the defect can turn positive, since no starting structure put a second hole into the first one's distortion.", "At a charge of −1, it has 4 O at 1.62 Å, where B had 4 O at 1.49 Å. At a charge of 0 the defect has the localised hole. 62% of its orbital is on one Ag, with 10% on one O nearby. The Ag's 4 bonds to O, of 2.29 to 2.39 Å, change by between −0.16 and +0.03 Å. The Ag moves 0.24 Å relative to those neighbours.", "By these energies the crystal can't form from O₂ at 1000 K and 1 bar (−1.10 eV for O), so, of the growths that its competing phases allow, the one that needs the least of that gas is taken, whether or not it is the best. These energies put the crystal 77 meV per atom above its competing phases of other formulas, so it is taken as level with them, which narrows the chemical potentials' range or fixes them.", "At a charge of 0 the defect can capture an electron from the conduction-band bottom, which frees 0.87 eV. The atoms then move, by 5.3 amu^½ Å in mass-weighted distance, and give 0.78 eV to phonons, so the emission peaks at 0.08 eV. Of that relaxation, 0.27 eV is the correction for the cell's size, mostly for the ions' polarisation beyond it. The motion and its forces are only those within the cell. By the forces that set off that motion, the phonons' mean energy is 54 meV, and so the Huang–Rhys factor is 15. That makes the band 0.48 eV wide at half its height in the cold, and 0.55 eV at 300 K. The two states' parabolas cross 0.00 eV up, which is the classical barrier to capture without light. Any error in HSE06's gap passes into these energies. Stiff modes rule the phonons' mean energy, and far softer ones the atoms' motion, so that Huang–Rhys factor can't be trusted. By these energies so much of what the capture frees goes to phonons that it would hardly give light, so its peak and width are only for information. In our tests in GaN, this method's emission peaks were 0.15 to 0.9 eV too low.", "By this method a hole also traps itself in the perfect crystal, by 0.61 eV, so no more than the rest of its depth binds it to the defect.", "With the Fermi level less than 0.17 eV below the conduction-band bottom its energy is below zero, so it would form until it had pushed the Fermi level back. No growth is in equilibrium with so unstable a crystal. Its own atoms' chemical potentials are on average 0.08 eV higher than those that are used, and one element's may be many times that, which would shift the formation energies, but not the levels."]}, "run_times": {"this_property": ["Our DFT code, r²SCAN single point (8 atoms, 5×5×5 k-mesh): 5 s on 4 vCPUs (Intel Xeon 6975P-C).", "Our DFT code, HSE06 single point with band energies (8 atoms, 6×6×6 k-mesh, bands at 2 k-points): 30 s on 16 vCPUs (AMD EPYC).", "Our DFT code, r²SCAN single point with band energies (8 atoms, 6×6×6 k-mesh, bands at 4 k-points): 11 s on 4 vCPUs (Intel Xeon Platinum 8175M).", "Our DFT code, r²SCAN DFPT Γ-point phonons, permittivity and Born charges with their ground state (8 atoms, 245 k-points, further k-points of its own for the field's response): 1.9 min on 4 vCPUs (Intel Xeon 6975P-C).", "pydefect, finite-size charge corrections, 15 runs: 1 to 3 s each on 4 vCPUs (AMD EPYC), summing to 31 s.", "Its runs, timed or not, include those on the perfect crystal, and any on an element, but not those behind its hull of competing phases."]}}